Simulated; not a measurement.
{"formula": "PdBi2", "space_group": "Fm-3m", "property": "optical response and colour of a metal", "method": {"name": "r²SCAN+rVV10", "program": "dft", "known_error": "In our tests on 21 metals, its reflectance near 633 nm missed the measured one by 4 percentage points in the median, but by 19 to 28 in copper, TiN and AuAl₂, and in an earlier test by 38 in VN."}, "notes": ["The spectrum is that of independent particles, without local fields or spin–orbit coupling. The free electrons' damping isn't calculated, but taken as 0.1 eV. The transitions between bands are smeared by 0.1 eV, and their lifetimes, which would smooth peaks and dips, are left out.", "A reflectance is a flat surface's at normal incidence, and the colour is that of its mirror reflection in daylight. They and ε are means over polarisations. The film is free-standing and has that mean ε, and the sunlight is AM1.5G. The sphere is far smaller than the wavelength, and a value for a range is a mean over photon energy.", "The lowest plasmon is taken as the first energy at which ε₁ rises through zero with an ε₂ under 2, or under 5 if that zero is sharp. The strongest peak of energy loss can lie far higher. Over 8 eV ε₁ often grazes zero, so the plasmon can be many eV wide, and another zero could have counted. Its energy hasn't been tested against measurement."], "values": {"unscreened_plasma_energy_of_free_electrons_eV": 5.86, "lowest_plasmon_eV": 14.24, "interband_onset_eV": null, "reflectance_percent": {"450 nm": 70, "550 nm": 64, "633 nm": 63, "650 nm": 63}, "permittivity_at_633_nm": {"ε1": -7.6, "ε2": 22}, "interband_ε2": {"0.5 eV": 131, "0.75 eV": 88, "1 eV": 32, "1.25 eV": 18, "1.5 eV": 15, "2 eV": 22, "3 eV": 8.5, "5 eV": 10}, "plasmonic_quality_−ε1/ε2_at_633_nm": 0.35, "colour_CIELAB": {"L*": 84, "a*": -1, "b*": -4, "C*": 5}, "sunlight_absorbed_by_an_opaque_piece_percent": 28, "daylight_through_a_10_nm_film_percent": 18, "absorption_of_a_small_sphere_in_water_um2_per_um3": {"400 to 700 nm": 14, "700 to 1350 nm": 4.4}, "mean_interband_ε2_from_800_to_2500_nm": 50}, "structure": {"cell": {"a": 6.77}, "sites": [["Pd", "4a", 0, 0, 0], ["Bi", "8c", 0.25, 0.25, 0.25]], "relaxed_in": "r²SCAN+rVV10", "starting_structure": "a calculated one from the Alexandria database"}, "ground_state": {"method": "r²SCAN+rVV10", "program": "dft", "energy_above_hull_meV_per_atom": 0, "magnetic_order": "none"}, "notes_on_the_results": {"notes": ["The mean ε₁ first rises through zero at 4.35 eV, but with an ε₂ of 6.5 that is too damped to count as a plasmon. The lowest zero that is sharp, or has little loss, is the plasmon at 14.24 eV.", "Up to 8 eV, the mean ε₂ of the transitions between bands has local peaks of 23 at 2.2 eV and 12 at 4.8 eV. It is already over 1 at 0.3 eV, the lowest energy that is looked at, so no onset is given. A clear window, in which it stays under 1 just above the plasmon, is looked for only where the plasmon lies under 5 eV.", "Between 0.5 and 5 eV, a small sphere of it in water absorbs with its most prominent peak at 3.86 eV, where its cross-section for each volume is 64 μm² per μm³ and ε is −2.7 + 6.3i. The sphere's plasmon needs ε₁ near −3.5 and a small ε₂."]}, "run_times": {"this_property": ["r²SCAN+rVV10 single point with independent-particle optics (3 atoms, 9×9×9 k-mesh, 53 bands, k·p interpolation between the k-points): 16 s on 4 vCPUs (AMD EPYC)."]}}